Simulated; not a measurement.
{"material": "amorphous Ca₀.₆Hf₀.₄O₁.₄ on 4H-SiC", "family": "amorphous insulators on GaN and silicon carbide", "design": {"channel": "4H-SiC", "host": "Ca", "guest": "Hf", "share": 0.4, "nitrogen": 0}, "what": "one cell of amorphous Ca₀.₆Hf₀.₄O₁.₄", "formula": "Ca27Hf18O63", "method": "Quenched from the melt with the learned potential PET-MAD, which also gave the vibrations, and relaxed with its cell in r²SCAN (our DFT code). The gap with vibrations is from one snapshot, so its difference from the gap at rest is noisy. A gap is at Γ. It passes over one filled level for every 20 anions, and up to as many empty ones that are spread over fewer than ten atoms. The optical permittivity is from r²SCAN in VASP.", "check_against_measurements": {"summary": "Barriers for holes were compared with 18 photoemission values from three groups, mostly of simple oxides on GaN. A change of insulator within one group's values was 0.63 eV off, against 1.03 eV for predicting no change, but among the metal oxides alone it was hardly better than predicting no change. Barriers for electrons failed the same check (1.6 eV off, no better than no change), and oxynitrides, the interface's own dipole and the other properties are unchecked.", "properties": {"barrier for holes": {"bar": "missed, with an error in a change of 0.63 eV, where 0.5 was allowed and predicting no change gives 1.03", "least_change_taken_as_resolved": "0.65 eV"}}, "failed": {"barrier for electrons": "an error in a change of 1.63 eV, against a bar of 0.50 and 1.60 for predicting no change"}}, "known_limit": "Against 12 measured cases on GaN and SiC, ten of this method's conduction edges were within about 0.8 eV, as often high as low. MgO's was about 3 eV too low, and that of an oxide of Al and Ti 1.5 eV too high. So a change in the barrier for electrons between insulators was no better than predicting none.", "caveats": ["By our own rule, a cell is partly crystallised if its cations' strongest Bragg peak is over half a perfect crystal's. Glassy ones have 0.15 to 0.4 of it, and some lie between.", "The hybrid's gaps of these glasses can miss those of real films by about 2 eV either way. Silica's is 9.9 eV against a measured 8.9 (Afanas'ev and Stesmans, 2000), and MgO's barriers on GaN are 2.3 eV for holes and 0.1 for electrons, against a measured 1.2 and 2.8 (Supardan and colleagues, 2019)."], "quench_ps": 14.4, "partly_crystallised": false, "density_g_cm3": 5.633, "optical_permittivity_zz": 3.533, "gap_ev": {"r2scan": 4.168, "hse06": 5.17, "dielectric_dependent_pbe0": 6.211, "dielectric_dependent_pbe0_with_vibrations": 6.196}, "cations": {"Ca": {"anions_around": 5.778, "median_bond_angstrom": 2.357}, "Hf": {"anions_around": 5.833, "median_bond_angstrom": 2.081}}, "largest_force_left_ev_angstrom": 0.031, "structure_from_learned_potential": {"lattice_angstrom": [[11.702, 0.0, 0.0], [0.0, 11.702, 0.0], [0.0, 0.0, 11.702]], "sites_fractional": [["Hf", 0.7302, 0.3143, 0.6995], ["O", 0.2113, 0.9139, 0.2178], ["O", 0.9986, 0.132, 0.2085], ["Ca", 0.5879, 0.5733, 0.7096], ["Ca", 0.4823, 0.8501, 0.6759], ["Hf", 0.2544, 0.367, 0.8062], ["O", 0.2934, 0.4668, 0.2044], ["Ca", 0.1437, 0.5061, 0.3288], ["Ca", 0.6692, 0.4726, 0.162], ["O", 0.0506, 0.3681, 0.2299], ["Ca", 0.4894, 0.4534, 0.9457], ["O", 0.328, 0.9083, 0.4606], ["Hf", 0.094, 0.699, 0.933], ["Ca", 0.9685, 0.2487, 0.8431], ["Ca", 0.446, 0.3702, 0.5693], ["Ca", 0.1262, 0.2682, 0.5758], ["Hf", 0.9464, 0.7678, 0.4292], ["Hf", 0.4513, 0.1598, 0.7908], ["Ca", 0.402, 0.9504, 0.2665], ["O", 0.002, 0.8184, 0.0503], ["O", 0.772, 0.913, 0.9358], ["O", 0.7798, 0.1802, 0.5904], ["O", 0.5134, 0.3506, 0.2878], ["Ca", 0.3588, 0.2405, 0.325], ["O", 0.4696, 0.1879, 0.4782], ["O", 0.0854, 0.9415, 0.5497], ["Ca", 0.685, 0.5716, 0.4656], ["O", 0.0036, 0.8951, 0.3087], ["O", 0.0588, 0.8331, 0.8284], ["O", 0.5689, 0.2149, 0.6833], ["O", 0.3045, 0.0342, 0.9774], ["O", 0.9993, 0.6802, 0.5636], ["O", 0.5423, 0.8429, 0.3366], ["O", 0.9984, 0.1548, 0.4486], ["Ca", 0.6509, 0.7326, 0.9354], ["O", 0.6018, 0.9848, 0.5968], ["O", 0.0486, 0.1421, 0.6936], ["O", 0.6449, 0.4231, 0.5939], ["O", 0.6569, 0.3913, 0.851], ["Ca", 0.182, 0.0886, 0.8234], ["O", 0.6027, 0.5906, 0.3019], ["Hf", 0.6929, 0.2448, 0.9651], ["O", 0.4854, 0.6431, 0.8602], ["Hf", 0.389, 0.891, 0.9428], ["Ca", 0.1344, 0.0524, 0.0972], ["Hf", 0.1054, 0.2219, 0.3111], ["O", 0.1461, 0.6516, 0.0959], ["Hf", 0.1015, 0.7745, 0.2099], ["O", 0.8691, 0.4033, 0.7462], ["Ca", 0.3963, 0.1891, 0.0599], ["O", 0.684, 0.1084, 0.3625], ["O", 0.8605, 0.9286, 0.4858], ["Ca", 0.8942, 0.2836, 0.1579], ["O", 0.4548, 0.8482, 0.092], ["O", 0.578, 0.7088, 0.5699], ["Hf", 0.5508, 0.7313, 0.213], ["O", 0.399, 0.5153, 0.4468], ["O", 0.2251, 0.1013, 0.3892], ["O", 0.154, 0.6341, 0.7809], ["O", 0.3672, 0.0134, 0.7469], ["O", 0.7419, 0.6222, 0.8043], ["O", 0.3858, 0.681, 0.2637], ["Ca", 0.6767, 0.8478, 0.4714], ["O", 0.1949, 0.3357, 0.4121], ["O", 0.6829, 0.7987, 0.1282], ["O", 0.2836, 0.4961, 0.9292], ["O", 0.8391, 0.3442, 0.9879], ["O", 0.2801, 0.7592, 0.9229], ["Ca", 0.3329, 0.6349, 0.0769], ["Ca", 0.1377, 0.783, 0.6529], ["Ca", 0.1758, 0.3824, 0.0791], ["Hf", 0.9476, 0.0478, 0.5897], ["O", 0.5657, 0.1178, 0.9172], ["O", 0.7502, 0.334, 0.2627], ["Ca", 0.8766, 0.0466, 0.3262], ["Hf", 0.6262, 0.131, 0.5219], ["O", 0.23, 0.2107, 0.177], ["Ca", 0.3882, 0.7169, 0.4602], ["O", 0.5752, 0.3162, 0.071], ["Ca", 0.8493, 0.7139, 0.1439], ["O", 0.5371, 0.8847, 0.8604], ["O", 0.3313, 0.7325, 0.6587], ["O", 0.8841, 0.9748, 0.7354], ["Ca", 0.6382, 0.9759, 0.0628], ["Hf", 0.9358, 0.931, 0.8951], ["O", 0.7928, 0.7135, 0.4018], ["Ca", 0.3354, 0.0743, 0.5557], ["O", 0.4871, 0.1119, 0.2052], ["O", 0.0191, 0.0679, 0.9383], ["Hf", 0.8152, 0.505, 0.8989], ["O", 0.3831, 0.4759, 0.7223], ["O", 0.3963, 0.2836, 0.8918], ["O", 0.1614, 0.7544, 0.3811], ["O", 0.3072, 0.2335, 0.6885], ["Hf", 0.3284, 0.6261, 0.7907], ["O", 0.7739, 0.1885, 0.8228], ["O", 0.156, 0.2736, 0.9127], ["O", 0.762, 0.5821, 0.0399], ["Ca", 0.0022, 0.5441, 0.7024], ["Hf", 0.626, 0.2212, 0.2374], ["Ca", 0.6988, 0.0123, 0.781], ["O", 0.9837, 0.6679, 0.2793], ["O", 0.5097, 0.5716, 0.105], ["O", 0.1236, 0.4001, 0.7052], ["Hf", 0.4371, 0.5076, 0.2854], ["O", 0.9714, 0.5813, 0.9069], ["O", 0.7302, 0.1474, 0.1078], ["Hf", 0.1703, 0.9332, 0.3974]]}, "structure_after_r2scan": {"lattice_angstrom": [[11.858, -0.141, -0.064], [-0.141, 11.275, -0.078], [-0.064, -0.078, 11.696]], "sites_fractional": [["Hf", 0.7291, 0.2994, 0.7157], ["O", 0.1996, 0.9243, 0.2101], ["O", 0.9863, 0.1507, 0.2106], ["Ca", 0.6172, 0.563, 0.693], ["Ca", 0.4998, 0.8196, 0.6885], ["Hf", 0.2504, 0.3529, 0.8196], ["O", 0.35, 0.4383, 0.147], ["Ca", 0.142, 0.5285, 0.3936], ["Ca", 0.6903, 0.5093, 0.1455], ["O", 0.0523, 0.3931, 0.2554], ["Ca", 0.4944, 0.4659, 0.9451], ["O", 0.3051, 0.9022, 0.4471], ["Hf", 0.1141, 0.7015, 0.9161], ["Ca", 0.9833, 0.2426, 0.8381], ["Ca", 0.4454, 0.3868, 0.5429], ["Ca", 0.1385, 0.232, 0.585], ["Hf", 0.9451, 0.7531, 0.4182], ["Hf", 0.4447, 0.1497, 0.8143], ["Ca", 0.391, 0.9592, 0.2617], ["O", 0.0206, 0.8175, 0.0265], ["O", 0.7902, 0.9, 0.9596], ["O", 0.7767, 0.1534, 0.612], ["O", 0.5143, 0.3627, 0.3448], ["Ca", 0.3494, 0.2379, 0.3475], ["O", 0.4597, 0.1805, 0.5008], ["O", 0.0537, 0.9065, 0.5256], ["Ca", 0.6995, 0.5038, 0.4264], ["O", 0.9945, 0.8945, 0.2906], ["O", 0.0815, 0.8452, 0.8116], ["O", 0.5734, 0.1826, 0.7093], ["O", 0.3208, 0.0562, 0.967], ["O", 0.0285, 0.6386, 0.5267], ["O", 0.5204, 0.8468, 0.3468], ["O", 0.984, 0.1479, 0.4521], ["Ca", 0.6515, 0.7281, 0.9288], ["O", 0.5919, 0.965, 0.5863], ["O", 0.0436, 0.1057, 0.6918], ["O", 0.6462, 0.3899, 0.5903], ["O", 0.6556, 0.3943, 0.8539], ["Ca", 0.1792, 0.0426, 0.815], ["O", 0.5946, 0.5973, 0.292], ["Hf", 0.6891, 0.259, 0.9827], ["O", 0.494, 0.6421, 0.8179], ["Hf", 0.401, 0.9052, 0.9352], ["Ca", 0.1216, 0.0753, 0.0952], ["Hf", 0.0956, 0.2352, 0.3238], ["O", 0.1581, 0.6421, 0.0827], ["Hf", 0.0987, 0.7657, 0.1965], ["O", 0.8671, 0.3983, 0.7515], ["Ca", 0.379, 0.2301, 0.0777], ["O", 0.6788, 0.1332, 0.3736], ["O", 0.8437, 0.916, 0.4677], ["Ca", 0.8878, 0.3153, 0.1823], ["O", 0.4652, 0.8715, 0.0936], ["O", 0.5628, 0.6826, 0.5593], ["Hf", 0.552, 0.7514, 0.2082], ["O", 0.3513, 0.5194, 0.4182], ["O", 0.2105, 0.107, 0.4168], ["O", 0.1598, 0.6301, 0.7605], ["O", 0.38, 0.981, 0.7624], ["O", 0.7554, 0.632, 0.7968], ["O", 0.3873, 0.6789, 0.2427], ["Ca", 0.6721, 0.8142, 0.4646], ["O", 0.1861, 0.3408, 0.4376], ["O", 0.6952, 0.8435, 0.1842], ["O", 0.2904, 0.5092, 0.9122], ["O", 0.8237, 0.3767, 0.0148], ["O", 0.2937, 0.7666, 0.9125], ["Ca", 0.3463, 0.6429, 0.06], ["Ca", 0.1457, 0.772, 0.6289], ["Ca", 0.1659, 0.4167, 0.096], ["Hf", 0.927, 0.0312, 0.5826], ["O", 0.5636, 0.1275, 0.9415], ["O", 0.7408, 0.3761, 0.2811], ["Ca", 0.8601, 0.0429, 0.3136], ["Hf", 0.6172, 0.1245, 0.5322], ["O", 0.2182, 0.2182, 0.202], ["Ca", 0.3922, 0.7239, 0.4493], ["O", 0.5783, 0.3448, 0.0911], ["Ca", 0.8529, 0.777, 0.12], ["O", 0.5573, 0.8906, 0.8709], ["O", 0.3322, 0.734, 0.6405], ["O", 0.8667, 0.9485, 0.7297], ["Ca", 0.6449, 0.9864, 0.0634], ["Hf", 0.9401, 0.9199, 0.8829], ["O", 0.8017, 0.6712, 0.4357], ["Ca", 0.3478, 0.0426, 0.5709], ["O", 0.472, 0.1438, 0.2236], ["O", 0.0188, 0.0641, 0.9302], ["Hf", 0.8301, 0.5193, 0.8969], ["O", 0.3558, 0.4549, 0.6973], ["O", 0.4026, 0.2961, 0.896], ["O", 0.1537, 0.7421, 0.3578], ["O", 0.2923, 0.1943, 0.7205], ["Hf", 0.3324, 0.614, 0.7645], ["O", 0.7789, 0.188, 0.8505], ["O", 0.1582, 0.2824, 0.9462], ["O", 0.7832, 0.6211, 0.0273], ["Ca", 0.0112, 0.523, 0.6898], ["Hf", 0.6176, 0.2454, 0.254], ["Ca", 0.6977, 0.0145, 0.7829], ["O", 0.9609, 0.676, 0.2537], ["O", 0.5427, 0.6245, 0.0669], ["O", 0.1096, 0.3623, 0.7246], ["Hf", 0.4365, 0.5098, 0.2775], ["O", 0.9883, 0.5795, 0.8908], ["O", 0.7259, 0.1671, 0.1296], ["Hf", 0.1528, 0.9385, 0.3859]]}, "run_times": ["r²SCAN and HSE06 on the channel's crystal in our DFT code (8 atoms): 8 s on 16 vCPUs (Intel Xeon).", "melt, quench and vibrations of the glass with PET-MAD, 6 runs (108 atoms): 1,564 to 2,542 s each on 4 vCPUs (AMD EPYC).", "r²SCAN relaxation of the glass in our DFT code, 6 runs (108 atoms): 190 to 633 s each on 16 vCPUs (AMD EPYC, Intel Xeon).", "levels of the glass in our DFT code, once with HSE06 and twice with dielectric-dependent PBE0, 6 runs (108 atoms): 453 to 905 s each on 16 vCPUs (AMD EPYC, Intel Xeon).", "melt and quench of the insulator on the channel with PET-MAD, 10 runs (276 atoms): 727 to 1,948 s each on 16 vCPUs (AMD EPYC, Intel Xeon).", "r²SCAN relaxation of the stack in our DFT code, 10 runs (372 atoms): 219 to 561 s each on 16 vCPUs (AMD EPYC, Intel Xeon)."]}